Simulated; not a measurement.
{"material": "amorphous Ge₃₇Ga₃₀Te₃₃", "family": "selector and phase-change alloys", "design": {"base": "Te", "second": "Ge", "second_percent": 37, "third": "Ga", "third_percent": 30, "fourth": null, "fourth_percent": 0}, "nominal_atomic_percent": {"Ga": 30.0, "Ge": 37.0, "Te": 33.0}, "method": "One cell of this glass, which learned potentials quenched from the melt and DFT then relaxed. One cell's values scatter about the glass's. The melts were cooled under a load, which was chosen to bring six trial glasses near their measured densities. So fast a quench leaves more disorder than a real glass has, and the composition may really crystallise or unmix. The cells were relaxed in r²SCAN+rVV10 at one k-point, without spin, first by VASP and then more tightly by our DFT code, which moved this cell's atoms by up to 0.83 Å. The density, the neighbours, the spectrum and HSE06's levels are our DFT code's, of the cells as it left them. The moduli, the formation energy and any dielectric constant are VASP's, of the cells as VASP had left them. A cell counts as relaxed if no force is over 0.15 eV/Å. A learned potential proposes how the ions follow a strain or a field, and directions in which it slides are pinned. That can leave one cell's modulus a fifth too high. The moduli are Voigt's averages, an upper bound. Neighbours are counted within 0.4 Å of the sum of their covalent radii but not across four-membered rings, and their means are over the atoms. The mean bond length averages each kind of bond's median. The formation energy is from the elements' crystals and molecules, whose runs had their own cutoff and k-meshes, with no correction. The electrons' responses are plain r²SCAN's. The spectrum is our DFT code's, of independent electrons on a 2×2×2 mesh, with the empty bands raised by HSE06's shift. Tauc's line is fitted where α is 100,000 to 400,000 per cm. The index is at 1550 nm, from that spectrum alone. The index leaves out the defects' absorption, below the Tauc gap or under 0.25 eV in r²SCAN. From that cut up to the foot of the range of Tauc's fit, or to 0.2 eV above the cut if that is higher, ε₂ is capped by a curve of Tauc's form, (1 − cut/E)², which is scaled to meet the spectrum there, so that ε₂ falls to zero with no step. That shape is a choice. The cut, and the share of ε₂ that the cap keeps, are the whole glass's. A nearly gapless cell's index can be a fifth from the others'. In plain r²SCAN this cell's gap is 0.65 eV at Γ, but 0.46 eV on the spectrum's mesh, so a gap at Γ overstates its band gap.", "check_against_measurements": {"summary": "Against measurements on chalcogenide films and glasses, this method's mean error, and its root-mean-square error in a change, were: density 3% low and 4% (32 cases, and 1 with no value); Young's modulus 14% low and 20% (32 cases); index 7% high and 11% (18 cases); dielectric constant κ 4% high and 24% (8 cases, and 2 with no value); Tauc gap 22% low and 29% (27 cases). Over amorphous materials of all sorts, they were 1% high and 2% for 50 bond lengths, and 1% high and 13% for 53 coordination numbers. Between like materials the Tauc gap did no better than predicting no change. There were too few cases to judge dielectric constant κ. No formation energy or thermal conductivity was compared. The check didn't have the cap on the spectrum, or our DFT code's relaxation, spectra and levels, so the errors with those are untested.", "properties": {"density": {"bar": "met", "least_change_taken_as_resolved": "10%"}, "Young's modulus": {"bar": "missed, with an error in a change of 20%, against a bar of 13% and 44% for predicting no change", "least_change_taken_as_resolved": "22%"}, "refractive index": {"bar": "missed, with an error in a change of 11%, against a bar of 3.5% and 22% for predicting no change", "least_change_taken_as_resolved": "13%"}, "mean bond length": {"bar": "missed, with an error in a change of 2.7% among films, against a bar of 2% and 22% for predicting no change", "least_change_taken_as_resolved": "4%"}, "mean coordination number": {"bar": "missed, with an error in a change of 13% (15% among films), against a bar of 10% and 69% for predicting no change", "least_change_taken_as_resolved": "17%"}}, "failed": {"Tauc gap, between like materials": "an error in a change of 29%, against a bar of 9% and 24% for predicting no change"}}, "atoms_in_the_cell": {"Ga": 30, "Ge": 37, "Te": 33}, "density_g_per_cm3": 5.339, "youngs_modulus_gpa": null, "mean_coordination": 3.64, "mean_bond_length_angstrom": 2.593, "formation_energy_ev_per_atom": -0.052, "refractive_index": 4.148, "tauc_gap_ev": 0.719, "bulk_modulus_gpa": null, "shear_modulus_gpa": null, "hse06_gap_between_levels_at_gamma_ev": 0.897, "failures": ["It gave no response to a field. As VASP had left it, its ε∞ was very uneven or far too large, as a level in the gap can make it, and is left out."], "structure_from_the_learned_potential": {"cubic_cell_side_angstrom": 14.062, "positions_angstrom": {"Ga": [[5.272, 11.866, 3.403], [2.952, 5.993, 10.869], [6.049, 4.29, 12.24], [8.679, 0.714, 12.039], [8.708, 3.449, 6.874], [12.266, 9.906, 3.996], [6.989, 0.106, 8.508], [3.385, 9.355, 13.211], [12.707, 12.272, 8.937], [1.852, 7.549, 5.287], [6.654, 10.261, 6.606], [12.608, 0.564, 12.4], [3.124, 10.709, 6.729], [1.278, 6.934, 1.81], [12.574, 1.541, 6.385], [0.433, 2.749, 0.94], [5.504, 4.823, 5.392], [1.436, 11.211, 3.09], [1.329, 9.422, 9.839], [5.229, 12.271, 11.602], [0.669, 4.067, 3.981], [8.759, 6.774, 0.509], [6.74, 8.121, 0.461], [8.606, 10.58, 11.146], [9.861, 5.074, 10.323], [3.06, 5.487, 1.001], [8.078, 12.019, 0.514], [10.542, 4.361, 3.672], [3.071, 0.486, 5.544], [12.781, 2.063, 10.46]], "Ge": [[4.785, 10.253, 5.077], [1.555, 5.538, 8.938], [6.265, 10.167, 10.987], [5.416, 6.209, 1.335], [1.245, 11.705, 10.763], [11.943, 4.16, 9.462], [2.387, 3.284, 8.382], [12.187, 7.586, 3.132], [8.226, 7.073, 4.356], [5.526, 8.415, 12.464], [2.675, 4.625, 12.825], [12.015, 5.367, 0.223], [8.794, 6.735, 8.761], [11.211, 3.423, 7.233], [3.336, 9.093, 8.497], [0.212, 6.421, 3.942], [8.863, 5.887, 6.451], [12.86, 8.28, 10.802], [6.386, 7.055, 9.005], [5.346, 6.384, 11.129], [4.98, 5.626, 7.58], [10.912, 11.2, 5.59], [4.059, 8.13, 4.187], [5.862, 6.48, 3.686], [9.982, 6.467, 2.634], [13.712, 8.471, 8.133], [7.049, 13.465, 3.93], [6.899, 2.54, 8.294], [12.246, 13.848, 2.293], [2.878, 6.933, 7.431], [5.772, 9.4, 8.759], [4.76, 3.704, 9.123], [13.313, 6.228, 9.369], [6.758, 1.795, 3.252], [2.988, 13.005, 7.49], [0.994, 13.261, 8.869], [11.932, 10.226, 7.717]], "Te": [[12.806, 11.966, 11.647], [7.758, 12.766, 6.439], [2.615, 3.219, 2.378], [10.398, 6.59, 12.447], [12.966, 13.461, 4.963], [6.558, 13.912, 13.352], [5.263, 2.18, 5.502], [1.157, 2.406, 6.12], [7.284, 4.465, 0.575], [10.089, 9.068, 9.4], [13.085, 7.826, 0.632], [9.245, 12.777, 2.705], [8.033, 3.088, 10.772], [11.46, 5.692, 5.903], [11.494, 0.519, 8.566], [8.657, 9.545, 5.028], [1.448, 7.904, 12.068], [9.124, 2.263, 4.522], [0.807, 10.073, 5.412], [14.052, 4.121, 12.833], [8.888, 13.048, 10.064], [4.575, 13.843, 9.49], [1.322, 1.545, 10.095], [5.944, 10.644, 1.132], [2.879, 11.963, 12.872], [2.986, 13.379, 3.07], [9.869, 10.614, 13.381], [0.362, 0.273, 0.285], [2.784, 9.162, 1.874], [13.174, 11.229, 1.822], [4.17, 2.497, 12.666], [12.618, 2.839, 2.895], [10.472, 1.192, 13.785]]}}, "structure_relaxed_by_dft": {"cubic_cell_side_angstrom": 14.088, "positions_angstrom": {"Ga": [[5.246, 11.901, 3.432], [3.032, 6.189, 10.989], [6.303, 4.56, 12.169], [8.609, 0.795, 12.156], [8.723, 3.57, 6.935], [12.296, 9.846, 4.069], [7.023, 0.035, 8.565], [3.405, 9.434, 13.24], [12.707, 12.177, 8.877], [1.922, 7.518, 5.342], [6.726, 10.334, 6.577], [12.511, 0.488, 12.435], [3.162, 10.626, 6.763], [1.281, 6.822, 1.763], [12.546, 1.588, 6.266], [0.42, 2.708, 0.899], [5.416, 4.842, 5.551], [1.47, 11.119, 3.086], [1.291, 9.375, 9.842], [5.193, 12.364, 11.615], [0.676, 4.023, 4.022], [8.763, 6.797, 0.536], [6.733, 8.166, 0.53], [8.658, 10.676, 11.271], [10.005, 5.188, 10.325], [3.125, 5.355, 1.036], [8.001, 12.15, 0.556], [10.566, 4.367, 3.755], [3.022, 0.444, 5.557], [12.675, 1.883, 10.399]], "Ge": [[4.819, 10.223, 5.074], [1.69, 5.548, 9.087], [6.314, 10.301, 11.041], [5.432, 6.191, 1.395], [1.198, 11.672, 10.778], [12.026, 4.115, 9.522], [2.318, 3.24, 8.488], [12.242, 7.495, 3.205], [8.247, 7.097, 4.389], [5.589, 8.592, 12.555], [2.737, 4.647, 12.807], [11.973, 5.249, 0.107], [8.907, 6.878, 8.818], [11.225, 3.475, 7.28], [3.384, 9.091, 8.612], [0.276, 6.386, 3.984], [8.893, 6.003, 6.52], [13.004, 8.246, 10.758], [6.494, 7.19, 9.092], [5.423, 6.615, 11.201], [5.084, 5.694, 7.776], [10.942, 11.123, 5.679], [4.084, 8.08, 4.202], [5.902, 6.411, 3.757], [9.982, 6.444, 2.685], [13.733, 8.275, 8.079], [6.973, 13.548, 3.97], [7.018, 2.477, 8.36], [12.271, 13.759, 2.275], [2.955, 6.935, 7.508], [5.831, 9.511, 8.778], [4.781, 3.509, 8.967], [13.456, 6.133, 9.513], [6.698, 1.869, 3.353], [2.972, 12.937, 7.466], [0.976, 13.192, 8.858], [11.957, 10.031, 7.776]], "Te": [[12.762, 11.923, 11.623], [7.813, 12.828, 6.449], [2.593, 3.104, 2.368], [10.387, 6.7, 12.472], [13.055, 13.52, 4.888], [6.443, 14.056, 13.404], [5.202, 2.164, 5.62], [1.164, 2.394, 6.172], [7.276, 4.45, 0.531], [9.591, 9.506, 8.996], [13.076, 7.662, 0.661], [9.178, 12.995, 2.692], [8.167, 3.18, 10.748], [11.506, 5.766, 5.973], [11.526, 0.426, 8.404], [8.662, 9.641, 4.81], [1.416, 7.965, 12.194], [9.1, 2.29, 4.633], [0.856, 10.05, 5.423], [0.097, 4.079, 12.796], [8.935, 13.173, 10.198], [4.546, 13.855, 9.421], [1.233, 1.444, 10.126], [5.897, 10.725, 1.152], [2.844, 12.027, 12.848], [2.948, 13.376, 3.058], [9.837, 10.701, 13.529], [0.27, 0.222, 0.3], [2.785, 9.077, 1.85], [13.211, 11.148, 1.841], [4.356, 2.772, 11.732], [12.633, 2.869, 2.894], [10.432, 1.306, 13.841]]}}, "structure_as_vasp_had_left_it": {"cubic_cell_side_angstrom": 14.095, "positions_angstrom": {"Ga": [[5.276, 11.909, 3.395], [3.055, 6.077, 10.916], [6.113, 4.353, 12.249], [8.663, 0.736, 12.091], [8.764, 3.513, 6.903], [12.248, 9.911, 4.037], [7.022, 0.091, 8.545], [3.451, 9.41, 13.251], [12.75, 12.214, 8.87], [1.799, 7.638, 5.421], [6.722, 10.316, 6.609], [12.555, 0.511, 12.426], [3.172, 10.744, 6.75], [1.254, 6.907, 1.812], [12.594, 1.612, 6.263], [0.441, 2.725, 0.898], [5.388, 4.837, 5.445], [1.455, 11.212, 3.102], [1.26, 9.405, 9.818], [5.206, 12.324, 11.622], [0.677, 4.06, 4.016], [8.769, 6.8, 0.508], [6.766, 8.175, 0.51], [8.627, 10.67, 11.199], [9.904, 5.097, 10.341], [3.063, 5.475, 1.017], [8.067, 12.088, 0.512], [10.561, 4.394, 3.719], [3.061, 0.516, 5.574], [12.724, 1.912, 10.401]], "Ge": [[4.83, 10.266, 5.077], [1.608, 5.498, 9.043], [6.292, 10.244, 11.049], [5.405, 6.236, 1.325], [1.22, 11.701, 10.78], [11.983, 4.116, 9.536], [2.46, 3.246, 8.467], [12.198, 7.54, 3.198], [8.2, 7.101, 4.38], [5.606, 8.479, 12.538], [2.665, 4.655, 12.846], [11.98, 5.227, 0.153], [8.857, 6.789, 8.79], [11.263, 3.488, 7.259], [3.381, 9.162, 8.559], [0.219, 6.43, 4.032], [8.871, 5.958, 6.483], [12.966, 8.261, 10.859], [6.455, 7.134, 9.053], [5.433, 6.464, 11.189], [5.054, 5.684, 7.661], [10.918, 11.262, 5.63], [4.053, 8.12, 4.255], [5.845, 6.441, 3.687], [9.948, 6.483, 2.675], [13.75, 8.301, 8.061], [7.033, 13.535, 3.92], [6.968, 2.527, 8.294], [12.251, 13.811, 2.236], [2.936, 6.957, 7.585], [5.828, 9.473, 8.788], [4.86, 3.682, 9.119], [13.398, 6.158, 9.501], [6.757, 1.85, 3.266], [3.022, 13.046, 7.512], [1.007, 13.271, 8.889], [11.984, 10.103, 7.669]], "Te": [[12.788, 11.944, 11.625], [7.769, 12.823, 6.441], [2.609, 3.191, 2.362], [10.408, 6.637, 12.466], [12.989, 13.528, 4.879], [6.53, 13.983, 13.392], [5.297, 2.163, 5.566], [1.169, 2.412, 6.138], [7.286, 4.485, 0.561], [10.095, 9.156, 9.421], [13.057, 7.692, 0.648], [9.238, 12.861, 2.687], [8.067, 3.111, 10.786], [11.504, 5.789, 5.941], [11.55, 0.459, 8.41], [8.662, 9.62, 4.884], [1.512, 7.936, 12.121], [9.151, 2.267, 4.568], [0.814, 10.181, 5.463], [0.025, 4.087, 12.804], [8.968, 13.122, 10.113], [4.57, 13.927, 9.512], [1.279, 1.523, 10.14], [5.92, 10.709, 1.113], [2.856, 12.004, 12.879], [2.981, 13.429, 3.069], [9.85, 10.613, 13.455], [0.311, 0.241, 0.288], [2.773, 9.137, 1.922], [13.228, 11.189, 1.808], [4.17, 2.553, 12.512], [12.649, 2.904, 2.87], [10.447, 1.253, 13.826]]}}, "notes_on_the_results": {"why_null": "Values of youngs_modulus_gpa, bulk_modulus_gpa and shear_modulus_gpa that aren't known to be sound are left out."}, "run_times": ["melt and quench on a learned NEP in LAMMPS, and an anneal on PET-MAD-S 1.6, 6 runs (100 atoms): 1,124 to 1,143 s each on 4 vCPUs (AMD EPYC).", "r²SCAN+rVV10 relaxation in our DFT code, 6 runs (100 atoms): 58 to 147 s each on 8 vCPUs (AMD EPYC).", "r²SCAN optical spectrum and HSE06 levels in our DFT code, 6 runs (100 atoms): 104 to 183 s each on 16 vCPUs (AMD EPYC)."]}